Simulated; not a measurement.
{"formula": "Co2Al9", "space_group": "P2_1/c", "property": "lattice thermal conductivity", "of": {"temperature_K": 300}, "method": {"name": "the phonons' Boltzmann equation with three-phonon, four-phonon and isotope scattering but none by electrons, and wave-like tunnelling between branches, on forces from r²SCAN", "program": "The DFT code, phono3py 4.13 and FourPhonon 1.3, with our own scripts for the force constants", "known_error": "In our test on six metals, against the lattice's part in published calculations that have the electrons' scattering, three came within 15% and three were about 2 to 4 times too high, and four carbides and nitrides that we checked for their high values were 4 to 9 times too high."}, "notes": ["The conductivity is a mean over directions, for the perfect lattice as it is at 0 K, whether or not that survives to this temperature.", "The force constants were fitted to the forces in 70 randomly displaced supercells, without the long-range forces of Born charges, which need a gap.", "In r²SCAN the crystal has no gap, or one of under 0.1 eV. Heat that electrons carry, which is most of a good metal's, is left out, and so is their scattering of phonons. In our test, InAs, InSb and black phosphorus, whose calculated gaps are under 0.1 eV, came within 13% of their measured conductivities. Cu, TiC and θ-TaN came within 15% of the lattice's part in published calculations that have that scattering, but W was 4 times as high. Al was about 2 to 3.5 times as high as published even without it. TiN, HfN, TaC and NbC, which were checked for their high values, were 4 to 9 times as high as published lattice parts.", "The strongest bonds set the cubic forces' share, which says little of a loosely held atom.", "The carriers' medians are weighted by the heat that each mode carries, and that of the free path needn't be the product of the other two. These medians follow whichever modes still carry the heat, so more scattering can raise them.", "Branches are counted from the lowest at each wavevector.", "The phonons' mesh has 245 wavevectors, and a listed mode's share of the heat is that of all its equivalent wavevectors together. The modes nearest Γ also stand for the longer waves that the mesh misses, so their shares, and those of the lowest frequencies, depend on the mesh.", "Tunnelling between branches is in the conductivity, and is left out of the shares of the heat and of the medians. Tunnelling isn't calculated again for any figure in grains, with one isotope or without four-phonon scattering.", "The grains' walls are taken to scatter every phonon.", "The heat capacity and the diffusivity too are the vibrations' alone.", "The supercells' electrons are smeared by 0.2 eV, which weakens any anomaly that comes from the Fermi surface.", "Wavevectors q are in the reciprocal axes of the conventional cell."], "structure": {"cell": {"a": 6.144, "b": 6.234, "c": 8.473, "beta": 95.11}, "sites": [["Co", "4e", 0.2636, 0.1179, 0.8335], ["Al", "2a", 0, 0, 0], ["Al", "4e", 0.0874, 0.71, 0.2296], ["Al", "4e", 0.216, 0.1141, 0.5435], ["Al", "4e", 0.3905, 0.6915, 0.4972], ["Al", "4e", 0.4068, 0.0362, 0.267]], "relaxed_in": "r²SCAN", "starting_structure": "a calculated one from the Materials Project"}, "values": {"conductivity_W_per_m_K": 4.3, "conductivity_by_axis_W_per_m_K": {"a": 4.6, "b": 4.0, "c": 4.3}, "principal_conductivities_W_per_m_K": [4.0, 4.1, 4.8], "isotopically_pure_conductivity_W_per_m_K": 4.3, "conductivity_in_100_nm_grains_W_per_m_K": 3.1, "lattice_thermal_diffusivity_mm2_per_s": 1.7, "isochoric_heat_capacity_MJ_per_m3_K": 2.47, "heat_carriers": {"median_free_path_nm": 40, "median_speed_km_per_s": 4.2, "median_lifetime_ps": 7.5, "percent_of_heat_capacity_that_carries_half_the_heat": 0.45}, "frequency_below_which_heat_is_carried_cm-1": {"50%": 78, "90%": 184}, "percent_of_heat_by_frequency_cm-1": {"0 to 50": 16, "50 to 75": 32, "75 to 100": 24, "100 to 125": 8, "125 to 150": 6, "150 to 175": 3, "175 to 200": 3, "200 to 225": 3, "225 to 250": 2, "over 250": 4}, "percent_of_heat_by_branch": {"1": 21, "2": 26, "3": 28, "4": 4, "5": 2, "6": 3, "7 to 66": 17}, "modes_that_carry_the_most_heat": [{"branch": 3, "at": "q = (1/7, 0, 0)", "equivalent_wavevectors": 2, "frequency_cm-1": 60, "speed_km_per_s": 7.5, "lifetime_ps": 19, "percent_of_heat": 5.2}, {"branch": 3, "at": "q = (0, 0, 1/5)", "equivalent_wavevectors": 2, "frequency_cm-1": 61, "speed_km_per_s": 7.6, "lifetime_ps": 16, "percent_of_heat": 4.6}, {"branch": 3, "at": "q = (0, 1/7, 0)", "equivalent_wavevectors": 2, "frequency_cm-1": 58, "speed_km_per_s": 7.3, "lifetime_ps": 17, "percent_of_heat": 4.3}, {"branch": 3, "at": "q = (1/7, 1/7, 0)", "equivalent_wavevectors": 4, "frequency_cm-1": 81, "speed_km_per_s": 6.9, "lifetime_ps": 8.0, "percent_of_heat": 3.2}, {"branch": 3, "at": "q = (0, 1/7, 1/5)", "equivalent_wavevectors": 4, "frequency_cm-1": 84, "speed_km_per_s": 7.0, "lifetime_ps": 7.8, "percent_of_heat": 3.2}, {"branch": 2, "at": "q = (1/7, 1/7, 0)", "equivalent_wavevectors": 4, "frequency_cm-1": 51, "speed_km_per_s": 4.4, "lifetime_ps": 14, "percent_of_heat": 2.2}, {"branch": 2, "at": "q = (0, 1/7, 1/5)", "equivalent_wavevectors": 4, "frequency_cm-1": 50, "speed_km_per_s": 4.3, "lifetime_ps": 14, "percent_of_heat": 2.1}, {"branch": 1, "at": "q = (1/7, 0, 0)", "equivalent_wavevectors": 2, "frequency_cm-1": 34, "speed_km_per_s": 4.3, "lifetime_ps": 23, "percent_of_heat": 2.1}], "heat_capacity_weighted_anharmonic_linewidth_percent_of_frequency": 1.7, "cubic_forces_at_classical_thermal_displacements_percent_of_harmonic": 16, "four_phonon_percent_of_heat_carrying_phonons_scattering": 5, "tunnelling_percent_of_conductivity": 10}, "ground_state": {"method": "r²SCAN", "program": "dft", "energy_above_hull_meV_per_atom": 0, "magnetic_order": "none"}, "notes_on_the_results": {"notes": ["The direction of the lowest principal value lies along b.", "The conductivity would be 5% higher without four-phonon scattering, and unchanged in the relaxation-time approximation.", "Our own correction for the longest sound waves, which phono3py's mesh samples poorly, gives 18% of the conductivity.", "A separate calculation of its harmonic spectrum, by frozen waves, found no imaginary mode at its own wavevectors."]}, "run_times": {"this_property": ["Drawing of randomly displaced supercells: 2 s on 4 vCPUs (AMD EPYC).", "r²SCAN single point, 74 runs: from 16 s (66 atoms, 18 k-points) to 99 s (110 atoms, 48 k-points) on 16 vCPUs (AMD EPYC), summing to 43 min.", "phono3py and FourPhonon, phonon Boltzmann transport with three-phonon scattering and randomly sampled four-phonon processes, after a fit of force constants to given forces (22 atoms, 245 three-phonon q-points): 4.7 min on 16 vCPUs (AMD EPYC).", "Together these used 13 vCPU-hours."]}}